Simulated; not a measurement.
{"material": "amorphous SiO₂/largely crystalline HfO₂ with an oxide layer of 75% Sr and 25% Eu", "family": "dipole layers between amorphous silica and largely crystalline hafnia", "design": {"dopant": "Eu", "codopant": "Sr", "share": 75}, "added_cations_1e14_per_cm2": {"Eu": 1.81, "Sr": 5.44}, "method": "Learned potentials made this structure. NEP89 quenched the two films, and PET-MAD relaxed them, and then, with every mass set to 25 u, melted the middle of the stack at 5000 K, held it at 3200 K for 4.5 ps, cooled it to 1400 K in 9 ps and then to 100 K, and relaxed it. r²SCAN in VASP at 420 eV (PAW, Γ point, dipole correction) then relaxed it for up to 12 steps, towards 0.12 eV/Å. Atoms tagged 0 stayed where the potentials put them, and those tagged 2 moved as one body. A threshold shift is the vacuum step of a blank, which is the same stack with a layer of HfO₂, less this stack's. The learned potential is poor for open 4f shells, so it melted Y in place of Eu, and only the DFT relaxation tells the two apart. There Eu is trivalent, with its 4f electrons held in the core, so their levels are left out of the gap. Our DFT code has no PAW file of Eu, Gd or Yb with 4f in the core, so VASP calculated these cells. The undoped ones are our DFT code's.", "check_against_measurements": "This method missed its check: for six elements, differences between mean shifts were 0.32 V off, where 0.25 was allowed and predicting no change gives 0.44. That supports a large change's direction, and not its size. The other quantities are unchecked. No measured shift was compared for Eu. Measured with Sr alone, in other stacks: the most negative of five caps of unknown dose (Kirsch et al., Applied Physics Letters, 2008), whose shifts were 0.25 to 0.6 V in size (Sivasubramani et al., VLSI Symposium 2007).", "limits": "There is no silicon channel, gate metal or fixed charge, and the layer was put at the interface by hand. The potentials have no explicit long-range electrostatics. PET-MAD's energies favour large dipoles more than r²SCAN's do, so it probably exaggerates differences between layers. The slab's free faces can set its gap. The melt's height is fixed by an assumed volume for each oxide, which the added thickness mostly repeats.", "note": "This is one small glass. Its step scatters from glass to glass by 0.6 to 1.2 V, depending on the layer, so only the mean of many is a prediction. A state's shares are of its weight inside VASP's PAW spheres, and another division would give other shares.", "zero_of_the_shifts": "The blank only adds HfO₂ to HfO₂, which should shift nothing, yet its vacuum step lies 0.26 ± 0.05 V from that of the stack with no layer, for an unknown cause. So the zero of these shifts is unsure by about that much, and those from the blank were mostly more negative than the measured ones.", "threshold_shift_of_all_cells_V": {"mean": -1.008, "standard_error": 0.083, "cells": 128, "mean_from_the_stack_with_no_layer": -0.743}, "r2SCAN": {"vacuum_step_hafnia_less_silica_eV": -1.114, "slab_gap_eV": 3.776, "highest_filled_state_shares": {"O": 0.97, "Si": 0.02, "Hf": 0.0, "Sr": 0.0, "Eu": 0.0}, "lowest_empty_state_shares": {"O": 0.14, "Si": 0.0, "Hf": 0.86, "Sr": 0.0, "Eu": 0.0}, "threshold_shift_V": -0.566, "largest_force_left_eV_per_angstrom": 0.068, "dopants": {"Eu": {"effective_coordination_number": 5.33, "oxygen_bond_angstrom": 2.293, "share_of_its_oxygens_on_Si": 0.55, "share_of_its_oxygens_on_Hf": 0.45}, "Sr": {"effective_coordination_number": 4.92, "oxygen_bond_angstrom": 2.528, "share_of_its_oxygens_on_Si": 0.57, "share_of_its_oxygens_on_Hf": 0.43}}, "Si_O_Si_bridges": 43, "oxygens_on_one_Si": 10, "O_O_bonds": 0}, "structure_from_the_learned_potentials": {"cell_angstrom": [10.5, 10.5, 29.0], "elements": "O O Si O O Si O Si Si O O O Si O O O O O O O O O O Si O O O O O Si Si O Si Si O O O O Si O O O O Si Si O Si Si Si O O Si Si O Si O O O Si O O O Si O Si O O Si O O O Si O O Hf O O O Hf O Hf O O O O O O Hf O O Hf O O O O O Hf O Hf O Hf O Hf O Hf Hf O Hf Hf Hf O Hf O O Hf O O Hf O Hf O Hf O O O O O O O O Hf Hf O Hf O O O O Hf O Hf O O O Sr Eu O O O O O Sr Sr Sr O Sr O O Eu O Sr", "tags": "10111001000001111011110001100110010111100010001010000010110100100001101012122121121112211211112112221122221222212121212211221221111211122221121211111111111111111", "positions_angstrom": [[6.774, 6.163, 10.579], [4.267, 9.809, 8.782], [2.763, 1.29, 11.772], [3.236, 5.15, 13.647], [2.464, 2.867, 11.719], [1.011, 0.326, 6.734], [6.202, 9.382, 6.861], [6.704, 8.119, 13.161], [4.406, 6.244, 7.203], [1.91, 1.123, 5.633], [3.037, 5.492, 7.594], [6.726, 3.792, 5.173], [10.164, 8.204, 6.622], [1.17, 6.715, 9.966], [1.202, 3.601, 14.255], [1.483, 0.442, 12.312], [10.447, 2.849, 10.925], [7.624, 4.59, 7.592], [10.011, 0.291, 10.592], [2.253, 9.022, 10.213], [4.008, 0.961, 12.725], [3.041, 0.973, 10.193], [8.337, 10.475, 7.852], [10.288, 6.881, 9.163], [7.386, 8.302, 8.9], [1.805, 3.961, 9.349], [7.794, 7.654, 14.27], [5.408, 3.419, 7.455], [9.9, 5.67, 8.157], [0.104, 10.119, 11.961], [1.739, 7.76, 11.073], [10.489, 1.35, 7.44], [3.357, 1.663, 6.16], [1.332, 3.702, 10.883], [8.288, 2.269, 6.52], [1.145, 4.958, 11.896], [2.814, 7.329, 12.113], [5.254, 4.642, 12.067], [7.614, 7.474, 10.298], [9.252, 4.658, 5.67], [2.946, 2.609, 7.44], [0.332, 9.541, 6.008], [0.449, 8.502, 11.862], [2.288, 4.052, 7.769], [7.985, 3.82, 6.201], [8.599, 2.178, 9.156], [9.252, 1.787, 10.621], [4.647, 9.438, 7.24], [2.784, 10.172, 9.285], [0.233, 6.815, 5.986], [1.908, 10.267, 7.958], [6.268, 4.406, 8.444], [8.918, 1.454, 7.758], [4.84, 5.424, 5.837], [4.841, 5.409, 13.416], [10.433, 8.205, 8.236], [0.762, 6.141, 14.287], [6.42, 3.778, 9.922], [7.622, 9.087, 7.515], [9.167, 7.087, 10.295], [4.16, 0.255, 6.387], [5.475, 5.844, 8.412], [1.571, 5.004, 13.48], [4.175, 7.852, 6.993], [10.364, 5.351, 6.625], [8.543, 8.26, 6.462], [1.026, 4.237, 6.768], [6.737, 4.673, 11.314], [7.911, 4.343, 12.275], [4.233, 2.712, 5.243], [8.147, 1.634, 11.75], [5.255, 3.833, 5.858], [5.513, 4.842, 14.776], [6.634, 0.963, 23.766], [6.775, 2.856, 19.702], [6.637, 4.462, 23.776], [1.383, 0.961, 23.767], [3.166, 0.799, 16.721], [2.679, 9.703, 23.398], [5.301, 9.946, 18.184], [6.965, 6.205, 19.504], [9.404, 2.711, 22.007], [5.494, 1.015, 20.176], [1.689, 9.105, 14.819], [7.912, 4.456, 19.458], [9.076, 7.963, 23.819], [6.682, 6.209, 21.815], [4.158, 4.517, 18.268], [5.414, 4.513, 20.161], [6.679, 9.713, 21.809], [1.3, 6.22, 19.668], [0.146, 0.904, 20.258], [5.535, 6.073, 17.964], [5.453, 7.992, 19.937], [6.683, 2.719, 21.813], [0.239, 6.396, 18.05], [9.276, 1.056, 17.531], [1.431, 6.207, 21.815], [2.681, 2.707, 23.4], [6.635, 7.964, 23.768], [6.894, 9.815, 19.543], [8.027, 7.991, 19.756], [7.93, 9.709, 23.393], [4.151, 9.705, 22.007], [0.017, 0.961, 22.293], [7.932, 2.709, 23.397], [5.044, 8.039, 16.277], [7.931, 6.21, 23.4], [2.68, 6.204, 23.402], [0.016, 7.96, 22.294], [3.824, 7.957, 23.825], [4.124, 1.191, 18.486], [3.829, 4.455, 23.827], [0.232, 0.945, 15.984], [5.265, 7.957, 22.297], [0.374, 7.975, 20.145], [4.154, 6.207, 22.014], [1.451, 10.03, 16.478], [1.383, 7.956, 23.77], [0.02, 4.46, 22.297], [0.529, 4.451, 20.171], [1.344, 9.784, 19.74], [9.076, 0.957, 23.818], [9.402, 9.711, 22.001], [3.136, 6.26, 18.932], [3.824, 0.952, 23.82], [1.434, 2.717, 21.813], [0.119, 9.945, 18.177], [7.916, 1.232, 19.239], [5.429, 2.771, 18.08], [4.367, 7.968, 18.179], [5.27, 4.459, 22.301], [2.56, 8.918, 18.252], [1.174, 2.571, 19.677], [2.977, 3.097, 19.045], [4.156, 2.709, 22.013], [1.429, 9.708, 21.811], [9.079, 4.458, 23.82], [5.265, 0.957, 22.295], [8.031, 9.662, 17.804], [9.375, 7.972, 18.029], [1.386, 4.46, 23.775], [5.45, 6.997, 13.339], [9.404, 6.21, 22.011], [6.586, 10.114, 15.922], [10.25, 8.092, 14.193], [7.22, 8.422, 11.599], [6.051, 9.548, 13.53], [10.052, 8.473, 16.245], [2.628, 0.794, 19.716], [10.491, 2.633, 18.078], [3.648, 8.864, 13.651], [0.703, 4.598, 16.49], [3.466, 2.815, 14.878], [3.129, 4.374, 16.65], [6.128, 0.523, 11.495], [7.972, 6.629, 17.526], [9.673, 10.147, 13.26], [6.485, 6.452, 15.888], [8.099, 1.503, 16.063], [9.438, 2.036, 13.985]]}, "structure_after_r2SCAN": {"cell_angstrom": [10.5, 10.5, 29.0], "elements": "O O Si O O Si O Si Si O O O Si O O O O O O O O O O Si O O O O O Si Si O Si Si O O O O Si O O O O Si Si O Si Si Si O O Si Si O Si O O O Si O O O Si O Si O O Si O O O Si O O Hf O O O Hf O Hf O O O O O O Hf O O Hf O O O O O Hf O Hf O Hf O Hf O Hf Hf O Hf Hf Hf O Hf O O Hf O O Hf O Hf O Hf O O O O O O O O Hf Hf O Hf O O O O Hf O Hf O O O Sr Eu O O O O O Sr Sr Sr O Sr O O Eu O Sr", "tags": "10111001000001111011110001100110010111100010001010000010110100100001101012122121121112211211112112221122221222212121212211221221111211122221121211111111111111111", "positions_angstrom": [[6.797, 6.186, 10.615], [4.267, 9.809, 8.782], [2.762, 1.403, 11.764], [3.07, 5.319, 13.518], [2.361, 2.952, 11.694], [1.011, 0.326, 6.734], [6.202, 9.382, 6.861], [6.547, 8.284, 13.069], [4.406, 6.244, 7.203], [1.91, 1.123, 5.633], [3.037, 5.492, 7.594], [6.726, 3.792, 5.173], [10.164, 8.204, 6.622], [1.18, 6.793, 9.954], [1.014, 3.854, 14.2], [1.546, 0.459, 12.272], [10.33, 2.963, 10.964], [7.624, 4.59, 7.592], [10.074, 0.41, 10.528], [2.254, 9.103, 10.226], [4.0, 1.167, 12.747], [3.109, 1.029, 10.195], [8.337, 10.475, 7.852], [10.288, 6.881, 9.163], [7.386, 8.302, 8.9], [1.738, 3.972, 9.326], [7.602, 7.813, 14.202], [5.408, 3.419, 7.455], [9.9, 5.67, 8.157], [0.104, 10.253, 11.926], [1.676, 7.864, 11.081], [10.489, 1.35, 7.44], [3.357, 1.663, 6.16], [1.234, 3.783, 10.863], [8.288, 2.269, 6.52], [1.021, 5.08, 11.806], [2.72, 7.462, 12.16], [5.13, 4.792, 11.998], [7.614, 7.504, 10.304], [9.252, 4.658, 5.67], [2.946, 2.609, 7.44], [0.332, 9.541, 6.008], [0.366, 8.626, 11.803], [2.288, 4.052, 7.769], [7.985, 3.82, 6.201], [8.599, 2.178, 9.156], [9.217, 1.827, 10.613], [4.647, 9.438, 7.24], [2.794, 10.225, 9.289], [0.233, 6.815, 5.986], [1.908, 10.267, 7.958], [6.268, 4.406, 8.444], [8.918, 1.454, 7.758], [4.84, 5.424, 5.837], [4.666, 5.603, 13.308], [10.433, 8.205, 8.236], [0.597, 6.391, 14.155], [6.396, 3.805, 9.939], [7.622, 9.087, 7.515], [9.161, 7.082, 10.293], [4.16, 0.255, 6.387], [5.475, 5.844, 8.412], [1.409, 5.222, 13.393], [4.175, 7.852, 6.993], [10.364, 5.351, 6.625], [8.543, 8.26, 6.462], [1.026, 4.237, 6.768], [6.647, 4.712, 11.34], [7.742, 4.297, 12.374], [4.233, 2.712, 5.243], [8.051, 1.646, 11.667], [5.255, 3.833, 5.858], [5.309, 5.062, 14.694], [6.161, 1.538, 23.563], [6.306, 3.411, 19.519], [6.164, 5.037, 23.573], [0.91, 1.536, 23.564], [2.744, 1.286, 16.587], [2.205, 10.278, 23.195], [4.851, 10.478, 18.013], [6.513, 6.794, 19.38], [8.931, 3.286, 21.804], [5.017, 1.58, 19.989], [1.432, 9.408, 14.823], [7.413, 5.021, 19.326], [8.602, 8.538, 23.616], [6.209, 6.784, 21.612], [3.716, 5.075, 18.142], [4.924, 5.041, 19.994], [6.206, 10.288, 21.606], [0.828, 6.773, 19.472], [-0.32, 1.467, 20.076], [5.084, 6.64, 17.873], [4.974, 8.547, 19.776], [6.21, 3.294, 21.61], [-0.214, 6.899, 17.861], [8.837, 1.551, 17.331], [0.958, 6.782, 21.612], [2.208, 3.282, 23.197], [6.162, 8.539, 23.565], [6.443, 10.387, 19.356], [7.562, 8.595, 19.633], [7.457, 10.284, 23.19], [3.678, 10.28, 21.804], [-0.456, 1.536, 22.09], [7.458, 3.284, 23.194], [4.603, 8.519, 16.106], [7.458, 6.784, 23.197], [2.206, 6.779, 23.199], [-0.457, 8.534, 22.091], [3.351, 8.532, 23.622], [3.665, 1.736, 18.332], [3.356, 5.03, 23.624], [-0.21, 1.376, 15.836], [4.792, 8.532, 22.094], [-0.105, 8.532, 19.929], [3.68, 6.782, 21.811], [1.009, 10.465, 16.35], [0.909, 8.531, 23.567], [-0.453, 5.035, 22.094], [0.055, 5.014, 19.98], [0.893, 10.361, 19.57], [8.602, 1.532, 23.615], [8.929, 10.286, 21.798], [2.661, 6.816, 18.742], [3.35, 1.526, 23.617], [0.96, 3.292, 21.61], [-0.339, 10.491, 18.045], [7.431, 1.785, 19.043], [4.951, 3.316, 17.91], [3.916, 8.502, 18.009], [4.797, 5.034, 22.098], [2.117, 9.463, 18.122], [0.684, 3.133, 19.494], [2.445, 3.673, 18.776], [3.682, 3.284, 21.81], [0.956, 10.283, 21.608], [8.606, 5.033, 23.618], [4.792, 1.532, 22.092], [7.593, 10.19, 17.625], [8.961, 8.517, 17.944], [0.913, 5.034, 23.572], [5.275, 7.188, 13.233], [8.93, 6.785, 21.808], [6.123, 10.637, 15.748], [9.982, 8.33, 14.15], [7.174, 8.5, 11.545], [5.901, 9.719, 13.398], [9.705, 8.99, 16.174], [2.146, 1.386, 19.535], [10.014, 3.146, 17.896], [3.434, 9.093, 13.706], [0.428, 4.984, 16.35], [3.304, 3.175, 14.874], [2.854, 4.967, 16.445], [5.99, 0.634, 11.348], [7.543, 7.178, 17.49], [9.618, 10.384, 13.165], [6.099, 6.83, 15.81], [7.649, 1.999, 15.877], [9.077, 2.491, 13.799]]}, "run_times": ["melt and quench of 2 cells with the learned potential PET-MAD, 64 runs (161 atoms): 1,931 to 5,747 s each on 4 vCPUs (AMD EPYC, Intel Xeon).", "r²SCAN relaxation in VASP, 128 runs (161 atoms): 1,063 to 5,224 s each on 16 vCPUs (AMD EPYC, Intel Xeon).", "HSE06 single point in VASP, 4 runs (161 atoms): 1,303 to 2,457 s each on 16 vCPUs (AMD EPYC, Intel Xeon)."]}